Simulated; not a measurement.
{"material": "amorphous Zr₅₀Ti₃₁Al₁₉", "nominal_atomic_percent": {"Al": 19.0, "Ti": 31.0, "Zr": 50.0}, "how_its_cells_were_made": "The learned potential PET-MAD-S 1.6 cooled 6 melts of about 100 atoms (starting temperature 2000 to 2500 K) at 22 to 27 K/ps, with its pressure corrected to DFT's, to 45% of their starting temperature, and then to 300 K in a few ps. VASP, in r²SCAN at one k-point, without spin, then relaxed each glass's atoms and volume at 0 K. So fast a quench leaves more disorder than a real glass has, and the composition may really crystallise or unmix.", "cell": "Number 4 of 6. One cell's values scatter about the glass's.", "atoms_in_the_cell": {"Al": 20, "Ti": 32, "Zr": 52}, "structure": {"method": "A learned potential's quench, relaxed in r²SCAN by VASP.", "cubic_cell_side_angstrom": 12.769, "positions_angstrom": {"Al": [[8.63, 0.99, 7.59], [5.41, 2.45, 11.19], [11.06, 7.38, 11.23], [6.01, 10.01, 10.34], [9.68, 2.57, 0.74], [11.07, 12.69, 4.03], [11.14, 7.18, 5.91], [1.37, 10.24, 10.32], [4.91, 12.05, 8.33], [6.71, 10.1, 5.73], [8.43, 6.51, 11.01], [5.79, 8.81, 1.84], [11.01, 1.94, 8.61], [2.52, 8.77, 5.68], [1.99, 1.87, 1.77], [9.19, 11.37, 2.53], [2.35, 3.86, 3.4], [4.84, 6.56, 9.29], [8.96, 3.66, 7.76], [7.35, 6.37, 3.88]], "Ti": [[6.07, 1.74, 8.58], [3.65, 11.52, 10.57], [0.24, 5.12, 11.71], [9.33, 5.13, 5.34], [6.01, 7.69, 11.81], [1.03, 7.69, 11.18], [3.95, 3.64, 8.89], [3.35, 1.32, 7.31], [8.08, 9.02, 3.35], [10.5, 3.54, 3.38], [4.48, 3.26, 1.33], [3.59, 8.64, 10.57], [11.96, 1.15, 1.62], [10.11, 6.69, 3.14], [12.7, 9.36, 6.82], [2.55, 6.61, 3.68], [1.83, 8.32, 8.44], [5.99, 1.7, 3.16], [1.02, 6.54, 6.41], [2.31, 5.18, 1.03], [11.73, 9.6, 9.31], [5.0, 3.03, 6.42], [3.12, 9.16, 2.84], [8.37, 7.92, 5.86], [6.49, 12.64, 10.85], [12.3, 6.89, 8.68], [9.89, 9.49, 7.44], [3.18, 1.06, 9.97], [0.52, 1.42, 6.99], [10.42, 2.04, 5.75], [8.79, 1.25, 3.11], [3.27, 7.63, 0.27]], "Zr": [[7.56, 11.18, 8.25], [7.66, 2.8, 5.33], [0.32, 8.57, 3.77], [9.51, 6.6, 8.3], [11.77, 4.34, 6.91], [7.83, 3.99, 2.51], [10.2, 8.91, 1.2], [5.07, 4.45, 4.17], [7.23, 0.91, 0.65], [0.89, 3.09, 9.13], [7.14, 8.0, 8.59], [2.47, 11.92, 2.4], [6.13, 11.47, 2.91], [10.7, 9.69, 4.48], [10.07, 12.54, 0.05], [8.58, 2.13, 10.53], [8.91, 9.36, 10.62], [11.32, 12.1, 6.89], [6.07, 0.25, 5.94], [8.78, 11.91, 5.36], [7.24, 4.2, 12.51], [4.26, 0.61, 0.37], [0.26, 2.0, 4.2], [3.34, 1.36, 4.4], [4.26, 5.16, 11.72], [2.19, 11.23, 7.7], [11.72, 2.1, 11.49], [0.04, 7.15, 1.19], [2.14, 3.82, 6.23], [12.28, 11.07, 2.01], [4.67, 9.2, 7.67], [10.56, 4.62, 10.04], [2.07, 5.76, 9.39], [5.19, 8.02, 4.65], [1.22, 12.66, 12.39], [4.58, 10.46, 0.05], [12.64, 5.36, 4.0], [12.59, 3.78, 1.34], [2.12, 2.88, 11.87], [7.61, 10.51, 0.27], [5.14, 6.12, 1.76], [9.92, 12.15, 9.78], [7.97, 7.01, 1.04], [0.97, 11.53, 4.87], [6.86, 4.57, 9.52], [0.21, 12.68, 9.51], [3.99, 11.11, 5.09], [3.83, 6.13, 6.66], [11.72, 10.28, 11.76], [10.21, 5.38, 0.38], [1.62, 9.72, 0.34], [6.69, 5.61, 6.7]]}}, "density": {"method": "The volume that VASP's r²SCAN gave after the learned potential's quench.", "known_error": "Against 31 measured amorphous metals it was 3% high on average, and its root-mean-square error in a change was 9%.", "g_per_cm3": 5.43}, "resistivity": {"method": "Calculated by the Kubo–Greenwood formula, in r²SCAN without spin, by our plane-wave PAW DFT code, at 500 eV on a shifted 3×3×3 mesh. The formula's delta function is broadened to a half-width of 0.1 eV at 1/e of its height. The conductivity is averaged over the axes. The structure is VASP's relaxed one, with no thermal motion, so the temperature enters only by the Fermi function. Spin–orbit coupling, localisation beyond the cell, and a real sample's impurities, voids and surfaces are left out.", "known_error": "It narrowly missed our bar on 93 measured amorphous metals with under 40% of Mn, Fe and Co. It was about 10% low on average, and the root-mean-square error of the logarithm was 26% (32% among films), against 53% for one constant. By a split made afterwards, the 71 that are based on transition metals give 21% against 28%, with 83% of clearly different pairs in the right order, where our bar is 85%. All ten that measure over 300 µΩ cm came out at 0.4 to 0.7 of that. Only one of the 93 held nitrogen, and none was a boride or phosphide of an early transition metal.", "at_300_k_microohm_cm": 170.0, "at_other_broadenings_microohm_cm": {"0.05 eV": 180.0, "0.2 eV": 167.0, "0.4 eV": 161.0}, "notes_on_the_results": {"cautions": ["Among the checked alloys that were calculated at 100 to 200 µΩ cm, one constant did as well as this method (22%), so a small difference from another such alloy may not be real."]}}, "density_of_states": {"method": "Our sums over the same levels, in r²SCAN without spin, by our plane-wave PAW DFT code, each broadened by exp(−x²/s²) with s = 0.15 eV, and counting both spins.", "known_error": "It wasn't checked against measurements. A measured Sommerfeld coefficient is larger than the bare one, by the electrons' coupling to vibrations and spins.", "at_the_fermi_level_per_ev_and_atom": 1.1}, "run_times": ["r²SCAN ground state and Kubo–Greenwood sums in our DFT code (104 atoms): 283 s on 16 vCPUs (AMD EPYC)."]}